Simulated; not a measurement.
{"material": "amorphous Si₈₀Mg₂₀ oxynitride with 80% N", "nominal_atomic_percent": {"Mg": 8.75, "N": 45.0, "O": 11.25, "Si": 35.0}, "how_its_cells_were_made": "The learned potential PET-MAD-S 1.6 cooled 6 melts of about 100 atoms (starting temperature 3600 to 4200 K) at 79 to 91 K/ps, with its pressure corrected to DFT's, to 45% of their starting temperature, and then to 300 K in a few ps. VASP, in r²SCAN+rVV10 without spin, then relaxed each glass's atoms and volume at 0 K. Springs kept the hot anions from pairing. So fast a quench leaves more disorder than a real glass has, and the composition may really crystallise or unmix.", "cell": "Number 4 of 6. One cell's values scatter about the glass's.", "atoms_in_the_cell": {"Mg": 9, "N": 44, "O": 11, "Si": 34}, "structure": {"method": "A learned potential's quench, last relaxed in r²SCAN+rVV10 by our DFT code.", "cubic_cell_side_angstrom": 10.147, "positions_angstrom": {"Mg": [[6.04, 5.86, 5.07], [0.75, 5.2, 1.98], [1.71, 1.51, 9.29], [5.3, 8.09, 2.59], [4.31, 9.58, 9.06], [6.04, 3.02, 3.41], [7.22, 7.54, 7.21], [0.61, 3.22, 6.56], [9.75, 8.5, 7.61]], "N": [[0.54, 8.25, 3.56], [2.93, 1.24, 7.72], [1.79, 7.99, 10.05], [7.58, 1.64, 2.55], [8.39, 6.29, 3.69], [0.59, 9.93, 8.61], [5.74, 5.69, 9.58], [4.95, 3.59, 7.82], [9.62, 3.85, 3.25], [3.07, 6.07, 9.26], [8.18, 0.11, 7.67], [7.09, 7.53, 1.28], [3.38, 4.49, 4.34], [2.66, 6.02, 1.99], [1.7, 2.44, 5.07], [4.43, 7.96, 0.71], [8.69, 4.68, 8.86], [4.17, 6.09, 6.6], [8.34, 9.11, 3.55], [2.99, 3.16, 9.67], [2.37, 4.11, 7.35], [9.15, 2.51, 0.81], [0.07, 0.98, 3.25], [9.62, 9.23, 1.08], [6.48, 2.9, 10.09], [6.77, 5.54, 7.03], [2.52, 2.48, 2.38], [9.6, 1.35, 6.11], [9.24, 7.51, 5.96], [4.72, 4.02, 1.76], [0.74, 4.69, 9.98], [8.75, 7.54, 9.05], [3.09, 8.45, 7.49], [4.31, 9.75, 5.86], [9.28, 4.71, 6.08], [9.39, 6.38, 1.08], [7.49, 2.76, 7.3], [5.65, 0.91, 8.36], [0.11, 2.41, 8.46], [4.48, 2.0, 4.27], [6.15, 8.46, 8.81], [0.69, 6.54, 7.95], [1.58, 9.85, 5.48], [6.87, 0.89, 5.13]], "O": [[7.41, 0.33, 0.14], [5.88, 7.77, 5.7], [7.17, 4.79, 1.69], [1.46, 5.91, 5.51], [5.18, 6.25, 3.29], [3.21, 7.74, 4.71], [4.08, 1.17, 1.04], [5.69, 9.84, 3.4], [2.77, 9.69, 2.99], [7.11, 4.15, 4.52], [1.69, 0.43, 0.77]], "Si": [[7.96, 6.16, 2.01], [3.0, 2.79, 4.09], [4.27, 7.94, 6.07], [9.31, 2.36, 2.55], [3.44, 2.83, 7.91], [7.86, 1.33, 6.4], [8.64, 7.91, 0.53], [5.28, 5.31, 7.82], [3.91, 5.31, 2.88], [6.01, 4.44, 0.59], [9.68, 3.48, 9.61], [3.66, 2.83, 1.1], [9.82, 9.52, 2.74], [7.25, 0.24, 3.59], [5.14, 0.59, 4.83], [0.7, 1.12, 4.92], [5.86, 7.38, 10.1], [0.82, 9.35, 0.03], [8.0, 4.42, 7.3], [9.13, 7.75, 4.3], [9.73, 0.93, 7.87], [2.04, 8.77, 4.22], [2.89, 5.16, 5.91], [6.86, 10.01, 8.79], [2.85, 10.06, 6.68], [2.74, 0.8, 1.99], [3.03, 6.98, 0.65], [7.56, 1.82, 0.79], [6.15, 2.49, 8.39], [8.64, 4.65, 4.36], [2.17, 7.33, 8.46], [9.65, 6.04, 9.39], [0.1, 6.17, 6.37], [2.21, 4.63, 9.1]]}}, "density": {"method": "The volume that VASP's r²SCAN+rVV10 gave after the learned potential's quench.", "known_error": "It was 4% from the measured density (root mean square) in 45 oxide glasses and dense films.", "g_per_cm3": 3.12}, "thermal_conductivity": {"method": "Calculated by the harmonic theory of Allen and Feldman, in r²SCAN+rVV10 without spin, by our plane-wave PAW DFT code. That relaxed the cell's atoms again at its volume, to 0.003 eV/Å, and found its force constants by perturbation theory, at 500 eV and Γ. They were interpolated to 4×4×4 wavevectors, with the long-ranged forces of the Born charges. A mode's diffusivity sums its couplings to the others by the heat flux, and we gave that sum's delta function a Gaussian's standard deviation of 1.8 meV, which is four spacings of the lower half of the modes. The modes have Bose–Einstein statistics, and the structure is frozen at every temperature. Anharmonicity, the long free paths of sound waves, any electrons' heat and a film's interfaces are left out.", "known_error": "It usually reads low, and it failed its check on films. For about 55 bulk oxide glasses at room temperature, it gave a median 0.8 of the measured value, and 0.65 to 1.1 for eight in ten. About a quarter of those were measured as diffusivities, which we multiplied by our own heat capacities. For 19 oxide and nitride films the median was 0.8 too, but that range was 0.5 to 1.6, and it predicted the changes between one laboratory's films no better than assuming none. In–Zn and In–Ga–Zn oxides read 0.45 to 0.75, and no oxide of Hf or Zr could be checked. Other temperatures are nearly unchecked, and the cold values can be much lower still, as Si₃N₄'s was at 100 K.", "cautions": ["Some of these results are doubtful; see the notes after them."], "at_300_k_w_per_m_k": 1.4, "along_x_y_and_z_at_300_k_w_per_m_k": [1.34, 1.49, 1.37], "by_temperature_w_per_m_k": {"100 K": 0.511, "150 K": 0.831, "200 K": 1.08, "250 K": 1.26, "300 K": 1.4, "400 K": 1.59, "500 K": 1.7, "600 K": 1.77}, "notes_on_the_results": {"cautions": ["In this cell, halving or doubling the Gaussian changes the value at 100 K by 17%."]}}, "dielectric_response": {"method": "Perturbation theory in r²SCAN+rVV10 by our DFT code, on a shifted 2×2×2 mesh, with the ions' part from the harmonic modes at Γ. One soft mode can dominate that part in a cell.", "known_error": "These weren't themselves checked against measurements. In 356 oxide cells both constants were a median 2% above those of a method in VASP, whose static constant erred by about 25% against measured oxides. That one was 1.6 to 1.8 times too high for five of nine films with much La or Zr, and only 0.4 to 0.6 of the four highest measured constants, those of Nb₂O₅, SrTa₂O₆, LaLuO₃ and a bismuth borate.", "electronic_dielectric_constant": 3.88, "static_dielectric_constant": 9.16, "mean_born_charges_e": {"Mg": 2.11, "N": -2.43, "O": -2.02, "Si": 3.24}}, "run_times": ["r²SCAN+rVV10 relaxation, perturbation theory with a field and Allen–Feldman sums in our DFT code (98 atoms): 321 s on 16 vCPUs (AMD EPYC)."]}